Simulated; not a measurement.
{"formula": "NiSO4", "space_group": "Cmcm", "property": "electronic permittivity and Born charges", "method": {"name": "HSE06 perturbation theory, with the ions held, on the structure from r²SCAN+U (U = 2.4 eV on Ni), in its magnetic order", "program": "dft", "known_error": "In our tests of HSE06 on 15 magnetic insulators, beside four in which it gave no value or didn't finish, the electronic permittivity was typically 6% from the measured one, and no crystal's mean error was much over 10%, except in two compounds of Eu, whose values were 20 and 51% too high."}, "notes": ["The indices and the reflectance, at normal incidence, hold well below the gap and above the vibrations, and the polarisability is by Clausius and Mossotti's relation. A single permittivity is a mean over directions, and the single index and the reflectance follow from the mean electronic permittivity. The principal indices are listed lowest first, and the birefringence is their spread.", "Tensors have x along a and y in the plane of a and b, and a Born tensor is that of the atom at its site's listed position, with a row for each direction of the field. An element's sites are numbered in the structure's order.", "The structure's stability wasn't tested in HSE06.", "The remaining notes are on the crystal's structure and ground state.", "In our tests on oxides of divalent Mn or Ni, the gap in r²SCAN with a U was mostly too narrow, by up to 1.8 eV.", "r²SCAN+U can choose the wrong magnetic order, or give one to a crystal that really has none."], "structure": {"cell": {"a": 5.17, "b": 7.864, "c": 6.323}, "sites": [["Ni", "4a", 0, 0, 0], ["S", "4c", 0, 0.3516, 0.25], ["O", "8f", 0, 0.2516, 0.0564], ["O", "8g", 0.2352, 0.4649, 0.25]], "relaxed_in": "r²SCAN+U (U = 2.4 eV on Ni)", "starting_structure": "a measured one from the Crystallography Open Database"}, "values": {"electronic_permittivity": 2.99, "refractive_index": 1.73, "principal_refractive_indices": [1.718, 1.725, 1.741], "birefringence": 0.024, "reflectance_below_the_gap": 0.071, "electronic_polarisability_Å3_per_formula_unit": 6.11, "electronic_permittivity_tensor": [[3.03, 0, 0], [0, 2.98, 0], [0, 0, 2.95]], "born_charges_e": [{"site": "Ni", "mean": 2.35, "tensor": [[2.32, 0, 0], [0, 2.38, -0.33], [0, 0.3, 2.35]]}, {"site": "S", "mean": 4.0, "tensor": [[4.43, 0, 0], [0, 3.98, 0], [0, 0, 3.59]]}, {"site": "O1", "mean": -1.47, "tensor": [[-0.94, 0, 0], [0, -1.81, -0.75], [0, -0.72, -1.66]]}, {"site": "O2", "mean": -1.7, "tensor": [[-2.43, -0.88, 0], [-0.86, -1.36, 0], [0, 0, -1.3]]}]}, "measured": ["Measured: refractive index 1.695 (powder, at 589 nm, least principal value, grain immersion in white light).", "Measured: refractive index 1.723 (powder, at 589 nm, greatest principal value, grain immersion in white light)."], "ground_state": {"method": "r²SCAN+U", "program": "dft", "energy_above_hull_meV_per_atom": 0, "magnetic_order": "antiferromagnetic"}, "run_times": {"this_property": ["HSE06 single point (24 atoms, 12 k-points, spin-polarised): 18 s on 16 vCPUs (AMD EPYC).", "HSE06 DFPT permittivity and Born charges with their ground state (24 atoms, 12 k-points, spin-polarised): 10 min on 16 vCPUs (AMD EPYC).", "Together these used 2.8 vCPU-hours."]}}